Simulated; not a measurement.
{"formula": "Y3Ru8B6", "space_group": "Fmmm", "property": "magnetic moments under pressure", "method": {"name": "r²SCAN, from cells of slightly less and more volume with the shape and atoms relaxed, at 0 K", "program": "dft", "known_error": "In our tests of r²SCAN on three strongly magnetic metals, the net moment's fall with pressure was within 12% of the measured one in two of them, but three times too small in YFe₂, and in 29 crystals whose d ln m/d ln V was 1 or more, another meta-GGA found no magnetic order in half, and typically differed by a factor of two in the rest."}, "caution": "Some of these results are doubtful; see the notes after them.", "values": {"log_moment_slope_with_log_volume": 13.5, "hydrostatic_bulk_modulus_GPa": 206}, "structure": {"cell": {"a": 5.485, "b": 9.466, "c": 17.525}, "sites": [["Y", "4a", 0, 0, 0], ["Y", "8i", 0, 0, 0.1807], ["Ru", "8f", 0.25, 0.25, 0.25], ["Ru", "8i", 0, 0, 0.4163], ["Ru", "16j", 0.25, 0.25, 0.0877], ["B", "8h", 0, 0.3234, 0], ["B", "16m", 0, 0.1582, 0.3269]], "relaxed_in": "r²SCAN", "starting_structure": "a guess, made by putting other elements into another crystal's structure, and relaxing or resizing it with learned potentials"}, "ground_state": {"method": "r²SCAN", "program": "dft", "energy_above_hull_meV_per_atom": 11, "magnetic_order": "ferromagnetic", "kind_of_order_is_decided_in_this_method": false}, "notes_on_the_results": {"notes": ["With 2% less and more volume (steps of 0.02 in ln V), and the shape and atoms relaxed, in the same magnetic order, the pressure changes by +4.28 and −3.96 GPa, which is a bulk modulus of 206 GPa. Each 1% of volume changes a by 0.34%, b by 0.36% and c by 0.29%.", "The integral of the spin density's size, which is 0.07 μB per atom, changes by −29.78% when squeezed and by +24.40% when stretched, so d ln m/d ln V is 13.54. The net moment changes by −0.243 and +0.191 μB per formula unit.", "Its elastic constants didn't settle whether the structure is mechanically stable, and these results are for it with its symmetry kept.", "The remaining notes are on the crystal's structure and ground state.", "The magnetic order is undecided, since the lowest states are too close to rank with confidence. DFT often gives a metal weak moments that the real one lacks, so this one's may not be real."]}, "run_times": {"this_property": ["r²SCAN relaxation in a fixed cell, 6 runs (17 atoms, 384 k-points, spin-polarised): from 33 s (3 steps) to 1.9 min (4 steps) on 16 vCPUs, summing to 8.2 min."]}}